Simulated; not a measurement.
{"formula": "CaGdO2", "space_group": "R-3m", "property": "orbital make-up of the electronic states", "method": {"name": "r²SCAN, with Löwdin's projections of the states", "program": "our DFT code", "known_error": "In our tests on 61 crystals, our DFT code and VASP agreed within 0.05 eV on a centre and 1 point on a share nine times in ten, but another choice of orbitals often changes a share by 10 to 60% of itself, and typically moves a centre by 0.1 eV, or by 0.3 for an early metal's d and 0.7 for a metal's p."}, "notes": ["Our DFT code projects the states on free atoms' orbitals, made orthogonal by Löwdin's method, and our own script averages over energy, so counts and shares are approximate.", "A shell's centre is the mean energy of the middle 80% of its filled states, over all its element's atoms, and its marks are the means around their 10% and 90% points. Its count includes its share of the bonds, so a formally empty shell has one too.", "What a shell has below the lowest energy that is counted, as in the 2s bands of N, O and F, is left out, so its count can be short.", "r²SCAN puts Gd's filled 4f states about 3 eV too high, and its empty ones too low.", "Energies are from the Fermi level, and states are counted down to −12 eV. A shell may have gaps between its marks, so its centre is a mean and needn't be a level. Weight in a distant band can pull a mark far out, and the centre too.", "Densities of states are of both spins, and are converged to about 5%, except beside narrow peaks and in dips. Those at the Fermi level are averaged over about 0.1 eV, so beside a steep edge they take in its tail.", "The rest of the states lies in shells that aren't named, such as most elements' outer s, or in no orbital, as between the atoms. Most metals' empty p shells aren't projected on, so their neighbours' counts and shares take in part of that weight.", "The empty d shell of Ca is projected on for the shares, and not for the counts.", "The d shells of Ca and Gd are wide enough to take in part of the neighbours' states, so their weight in the filled states and at the Fermi level can be too high.", "These states are calculated without spin–orbit coupling, which would split Gd 4f.", "The remaining notes are on the crystal's structure and ground state.", "Without a U, r²SCAN can turn an insulating oxide or halide with moments into a metal.", "r²SCAN can choose the wrong magnetic order in a metal."], "caution": "The crystal's structure or ground state is in some doubt; see the notes after the results.", "values": {"filled_shells": {"Gd 5d": {"electrons_per_atom": 1.7, "centre_eV": -3.89, "lower_mark_eV": -6.8, "upper_mark_eV": -0.2}, "Gd 4f": {"electrons_per_atom": 7.1, "centre_eV": -5.76, "lower_mark_eV": -6.2, "upper_mark_eV": -5.1}, "O 2p": {"electrons_per_atom": 5.1, "centre_eV": -5.85, "lower_mark_eV": -6.8, "upper_mark_eV": -5.0}}, "states_at_the_fermi_level_per_eV_per_atom": 0.26, "mean_states_per_eV_per_atom_in_ranges_from_the_fermi_level": {"−1.5 to 0 eV": 0.17, "−0.3 to 0 eV": 0.28, "0 to 0.3 eV": 0.29, "0 to 1.5 eV": 1.2}, "shares_at_the_fermi_level_percent": {"Gd 5d": 64, "Ca 3d": 14, "Gd 4f": 11, "O 2p": 9, "the rest": 2}, "states_at_the_fermi_level_per_eV_per_atom_of_its_element": {"Ca 3d": 0.15, "Gd 5d": 0.67, "Gd 4f": 0.11, "O 2p": 0.048}}, "structure": {"cell": {"a": 3.387, "c": 17.025}, "sites": [["Ca", "3a", 0, 0, 0], ["Gd", "3b", 0, 0, 0.5], ["O", "6c", 0, 0, 0.2521]], "relaxed_in": "r²SCAN", "starting_structure": "a calculated one from the Alexandria database"}, "ground_state": {"method": "r²SCAN", "program": "our DFT code", "energy_above_hull_meV_per_atom": 111, "magnetic_order": "antiferromagnetic"}, "notes_on_the_results": {"notes": ["Within 1.5 eV of the Fermi level the density of states, per eV and atom and averaged over about 0.1 eV, is highest (4.55) at +1.35 eV. It stays above half of that from +1.18 to +1.48 eV. Unaveraged, it is under 0.002, as in a gap or a very light band, from about −4.52 to −1.47 eV.", "The remaining notes are on the crystal's structure and ground state.", "In its magnetic order, a distortion strains the crystal by up to 0.3% and shifts atoms by up to 0.01 Å, which is averaged out in the structure that is given."]}, "run_times": {"this_property": ["Our DFT code, r²SCAN single point with density of states, 2 runs (16 atoms, 252 k-points, 1,440-point k-mesh for the density of states, spin-polarised): 89 s to 1.8 min each on 16 vCPUs (AMD EPYC).", "Of these, the runs added for the analysis of the shells (methods run: r²SCAN) used 29 vCPU-minutes.", "Of these, the runs added for the analysis of the Fermi level (methods run: r²SCAN) used 24 vCPU-minutes.", "A calculation may also rest on runs that weren't added for it."]}}